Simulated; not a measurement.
{"formula": "TiAl", "space_group": "Pnma", "property": "phonon-limited electrical resistivity", "method": {"name": "An attempt at harmonic phonons and their coupling to the electrons by linear response in r²SCAN, without spin–orbit coupling, and then at the Boltzmann equation, whose result our own script scales to the converged plasma energy", "program": "dft", "known_error": "In our tests it gave 0.35 to 1.6 times the measured resistivities of 37 compounds, and typically 0.85 times."}, "notes": ["Spin fluctuations are left out, and if they are strong here they would add to the resistivity."], "caution": "Some of these results are doubtful; see the notes after them.", "structure": {"cell": {"a": 5.245, "b": 4.499, "c": 5.462}, "sites": [["Ti", "4c", 0.1168, 0.25, 0.1248], ["Al", "4c", 0.0863, 0.25, 0.6263]], "relaxed_in": "r²SCAN", "starting_structure": "a calculated one from the Open Quantum Materials Database"}, "values": {"resistivity_300K_microohm_cm": null}, "ground_state": {"method": "r²SCAN", "program": "dft", "energy_above_hull_meV_per_atom": 23, "magnetic_order": "antiferromagnetic", "kind_of_order_is_decided_in_this_method": false}, "notes_on_the_results": {"notes": ["No value is given. The ground state has moments, which a run in PBEsol didn't keep, and this calculation is of the crystal without them.", "The run's numbers follow all the same. They may be far off.", "The DFT code relaxed the crystal again in r²SCAN, where its volume is 0.4% smaller. Linear response gave its harmonic phonons and their coupling to the electrons, on a mesh that stands for a supercell 13 Å wide. The electrons' smearing of 0.4 eV, with which the phonons were calculated, can hide a weak charge-density wave. For the sums over the Fermi surface, the phonons and their coupling were interpolated onto a much denser mesh.", "By the Boltzmann equation, phonons give a perfect crystal 52.3 μΩ cm at 300 K, as the inverse of its mean conductivity. It is 42.7 along a, 46.0 along b and 82.5 along c.", "Carriers, in r²SCAN: a plasma energy of 2.59 eV, 0.66 states per eV per atom at the Fermi level, and a root mean square speed of 0.25 × 10⁶ m/s. The plasma energy is a root mean square over directions. It is 2.84 along a, 2.90 along b and 1.93 along c. The density of states is averaged over much less than 0.1 eV, and a mean over that range differs from it.", "Scattering: λ = 0.34, and λ_tr = 0.35 with each collision counted by how much it turns the current. Half of λ_tr comes from phonons under 24.0 meV. The lifetime, by Drude's formula, is 13.9 fs.", "In μΩ cm, the resistivity is 1207 λ_tr over the square of the plasma energy in eV, times 0.91 for how fully 300 K excites the phonons, and times 0.93 for the rest: the current favours the states that scatter least, and the bands change within kT of the Fermi level. With only the temperature and the phonons' excitation changed, as in Ziman's formula, it rises by 0.393% per K at 300 K, and falls to 5.32 μΩ cm at 77 K, where that formula errs high. Half of the resistivity at 77 K comes from phonons under 20.5 meV.", "The mean free path, weighted by the current, is 5.55 nm. A square wire 8 nm wide along a, the best of three directions at right angles, would have 63.0 μΩ cm, if its walls scatter every electron diffusely. Wires in other directions may differ: in our two tests on cubic metals, they gave up to 7% more in NiAl, and about twice as much in ReO₃.", "By Drude's formula, the resistivity is scaled from the plasma energy on the Fermi surface's mesh to the converged one. The mean free path isn't scaled, and its change with the mesh isn't given. With an eighth of the points on the mesh for the Fermi surface, the resistivity comes out within 1%, and the wire's differs by under 1%. The full mesh's density of states is within 3% of the converged one. The phonons' own mesh wasn't refined. The phonons were calculated directly at none of the wavevectors that would double the primitive cell, so an instability there could be missed.", "The remaining notes are on the crystal's structure and ground state.", "The crystal lies 23 meV per atom above another structure of this formula, one from the Materials Project in space group P4/mmm.", "The magnetic order is undecided, since the lowest states are too close to rank with confidence. Only some starts reach its moments, and DFT often gives such a metal moments that the real one lacks, so this one's may not be real."]}, "run_times": {"this_property": ["r²SCAN single point, 2 runs (8 atoms): 6 s (72 k-points) and 21 s (672 k-points) on 4 vCPUs (Intel Xeon).", "r²SCAN relaxation (8 atoms, 300 k-points, 5 steps): 8 s on 16 vCPUs (Intel Xeon).", "r²SCAN DFPT electron–phonon coupling with its ground state, Boltzmann resistivity and Eliashberg equations (8 atoms, 6×6×6 k-mesh, 3×3×3 q-mesh, 18×18×18 fine k- and q-mesh): 9.5 min on 60 vCPUs (Intel Xeon).", "Together these used 9.6 vCPU-hours."]}}